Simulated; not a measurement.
{"formula": "CoSn2", "space_group": "I4/mcm", "property": "vacancy", "of": {"defect": "Co vacancy", "charge": 0}, "method": {"name": "r²SCAN supercell, relaxed in a fixed cell", "program": "dft", "known_error": "In 25 pure metals the vacancy's energy was 0.3 eV from the measured one on average and up to 1.1 eV off; no alloy or metallic compound was checked, and of magnetic compounds only two oxides, whose O vacancies were 0.3 and 0.9 eV too high."}, "notes": ["Those differ slightly, which adds to the error of any difference between the runs, and can by itself fail a check.", "The values leave out spin–orbit coupling.", "The remaining notes are on the crystal's structure and ground state.", "A real form can lie above another if it is made at high pressure or temperature. DFT can also misrank two forms, as r²SCAN puts rutile above anatase, and hcp Co above bcc.", "r²SCAN puts the magnetic metals Cr, Fe and Co too low in energy beside many of their compounds, so one that has been made can seem unstable, most of all where that element is among its competing phases. r²SCAN puts grey tin, the reference for Sn, about 0.1 eV per atom too far below white tin, the metal (against the real difference in Mehl et al., arXiv:2010.07168). So a metal's formation energy can be about 0.1 eV too high for each Sn atom, as our fit to measured intermetallics also finds, with a wide scatter. That changes its energy above the hull only where elemental Sn is a competing phase.", "r²SCAN can give a metal moments that are too large, or that the real one lacks, and can choose the wrong order."], "values": {"formation_energy_with_its_atom_put_in_its_element_eV": null, "element_as": null, "change_of_net_moment_muB": null}, "structure": {"cell": {"a": 6.32, "c": 5.452}, "sites": [["Co", "4a", 0, 0, 0.25], ["Sn", "8h", 0.1671, 0.6671, 0]], "relaxed_in": "r²SCAN", "starting_structure": "a measured one from the Crystallography Open Database"}, "ground_state": {"method": "r²SCAN", "program": "dft", "energy_above_hull_meV_per_atom": 112, "magnetic_order": "antiferromagnetic"}, "notes_on_the_results": {"notes": ["Its energy isn't settled. It changes the moments of atoms over 5.2 Å away by up to 0.5 μB, so the supercell has left the crystal's magnetic state. In a supercell of 48 atoms that repeats every 10.5 Å, the calculation gave 0.14 eV for the vacancy, against ferromagnetic fcc Co (space group Fm-3m, lower in r²SCAN than its usual form). The cell's net moment changed by 1.91 μB. A lone vacancy's energy in this crystal may be very different, so nothing here counts as a value. A learned potential (PET-OMat) gave DFT its first guess.", "The remaining notes are on the crystal's structure and ground state.", "Another structure of this formula, one built by analogy with a form of IrSn₂, in space group Fm-3m, lies 55 meV per atom below the crystal."]}, "run_times": {"this_property": ["The learned potential PET-OMat, relaxations of a supercell with a vacancy (47 atoms, 1 defect position): 19 s on 16 vCPUs (AMD EPYC).", "r²SCAN relaxation in a fixed cell (47 atoms, 3×3×3 k-mesh, spin-polarised, 4 steps): 23 min on 16 vCPUs (AMD EPYC).", "r²SCAN single point, 3 runs (spin-polarised): from 14 s (12 atoms, 768 k-points) to 5.0 min (47 atoms, 192 k-points) on 16 vCPUs (AMD EPYC), summing to 6.6 min.", "r²SCAN single point (12 atoms, 108 k-points, spin-polarised): 14 s on 4 vCPUs (AMD EPYC).", "r²SCAN relaxation in a fixed cell (48 atoms, 3×3×3 k-mesh, spin-polarised, 5 steps): 1.8 min on 16 vCPUs (AMD EPYC).", "Together these used 8.4 vCPU-hours.", "Its runs, timed or not, include those on the perfect crystal, but not any shared ones behind its element's energy."]}}